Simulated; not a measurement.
{"material": "amorphous SiO₂/largely crystalline HfO₂ with an oxide layer of 75% Gd and 25% Li", "family": "dipole layers between amorphous silica and largely crystalline hafnia", "design": {"dopant": "Gd", "codopant": "Li", "share": 25}, "added_cations_1e14_per_cm2": {"Gd": 5.44, "Li": 1.81}, "method": "Learned potentials made this structure. NEP89 quenched the two films, and PET-MAD relaxed them, and then, with every mass set to 25 u, melted the middle of the stack at 5000 K, held it at 3200 K for 4.5 ps, cooled it to 1400 K in 9 ps and then to 100 K, and relaxed it. r²SCAN in VASP at 420 eV (PAW, Γ point, dipole correction) then relaxed it for up to 12 steps, towards 0.12 eV/Å. Atoms tagged 0 stayed where the potentials put them, and those tagged 2 moved as one body. A threshold shift is the vacuum step of a blank, which is the same stack with a layer of HfO₂, less this stack's. The learned potential is poor for open 4f shells, so it melted Y in place of Gd, and only the DFT relaxation tells the two apart. There Gd is trivalent, with its 4f electrons held in the core, so their levels are left out of the gap. Our DFT code has no PAW file of Eu, Gd or Yb with 4f in the core, so VASP calculated these cells. The undoped ones are our DFT code's.", "check_against_measurements": "This method missed its check: for six elements, differences between mean shifts were 0.32 V off, where 0.25 was allowed and predicting no change gives 0.44. That supports a large change's direction, and not its size. The other quantities are unchecked. Measured with Gd alone, in other stacks: about −0.35 V from a cap of unknown dose, though +0.11 V without the gate's silicon overlayer (Caraveo-Frescas et al., Applied Physics Letters, 2012). No measured shift was compared for Li.", "limits": "There is no silicon channel, gate metal or fixed charge, and the layer was put at the interface by hand. The potentials have no explicit long-range electrostatics. PET-MAD's energies favour large dipoles more than r²SCAN's do, so it probably exaggerates differences between layers. The slab's free faces can set its gap. The melt's height is fixed by an assumed volume for each oxide, which the added thickness mostly repeats.", "note": "This is one small glass. Its step scatters from glass to glass by 0.6 to 1.2 V, depending on the layer, so only the mean of many is a prediction. A state's shares are of its weight inside VASP's PAW spheres, and another division would give other shares.", "zero_of_the_shifts": "The blank only adds HfO₂ to HfO₂, which should shift nothing, yet its vacuum step lies 0.26 ± 0.05 V from that of the stack with no layer, for an unknown cause. So the zero of these shifts is unsure by about that much, and those from the blank were mostly more negative than the measured ones.", "threshold_shift_of_all_cells_V": {"mean": -0.629, "standard_error": 0.085, "cells": 126, "mean_from_the_stack_with_no_layer": -0.366}, "r2SCAN": {"vacuum_step_hafnia_less_silica_eV": -0.191, "slab_gap_eV": 3.852, "highest_filled_state_shares": {"O": 0.94, "Si": 0.0, "Hf": 0.04, "Gd": 0.01, "Li": 0.0}, "lowest_empty_state_shares": {"O": 0.54, "Si": 0.36, "Hf": 0.02, "Gd": 0.06, "Li": 0.01}, "threshold_shift_V": -0.725, "largest_force_left_eV_per_angstrom": 0.104, "dopants": {"Gd": {"effective_coordination_number": 5.28, "oxygen_bond_angstrom": 2.26, "share_of_its_oxygens_on_Si": 0.4, "share_of_its_oxygens_on_Hf": 0.76}, "Li": {"effective_coordination_number": 3.34, "oxygen_bond_angstrom": 1.967, "share_of_its_oxygens_on_Si": 0.57, "share_of_its_oxygens_on_Hf": 0.57}}, "Si_O_Si_bridges": 42, "oxygens_on_one_Si": 12, "O_O_bonds": 0}, "structure_from_the_learned_potentials": {"cell_angstrom": [10.5, 10.5, 29.0], "elements": "O O O O O O O O O O Si O O Si O Si O Si Si Si O O Si O Si Si O O O O O O O O O Si Si Si Si O O O O Si Si Si Si O O O O O O Si O Si Si Si O Si Si O O O Si O O O O O O O O O Hf O O Hf O O O O Hf Hf O Hf Hf O O O O O O O Hf Hf Hf O O O Hf O O O O Hf O O O O O Hf Hf O O O O Hf O O O Hf Hf O O Hf Hf O O O Hf O Hf O O Hf Hf O Hf O Hf O O O Gd O Li O O O Gd Gd Li O O O Gd O O Gd O Gd", "tags": "111111010110011001101100110001111110100000001100101011010100010101000000212212122222111121121111122112211112221212222211212122112222211111212211111111111111111111", "positions_angstrom": [[0.611, 1.937, 14.358], [9.664, 9.873, 11.151], [8.994, 0.678, 13.318], [1.362, 0.449, 10.29], [1.732, 4.477, 11.405], [2.524, 0.224, 15.214], [4.453, 9.65, 6.934], [9.516, 0.626, 15.903], [8.537, 1.467, 6.485], [7.656, 6.96, 10.788], [2.622, 1.052, 11.159], [7.376, 3.233, 5.172], [0.946, 4.693, 7.174], [0.852, 4.328, 16.85], [6.058, 0.356, 10.836], [6.876, 3.673, 9.095], [5.668, 2.308, 6.697], [5.124, 10.03, 11.837], [2.473, 3.85, 10.103], [7.638, 4.477, 6.213], [7.628, 4.554, 10.19], [6.985, 2.117, 9.454], [7.037, 1.801, 5.957], [3.736, 7.984, 8.993], [9.727, 9.823, 12.808], [10.42, 10.295, 9.764], [4.227, 7.091, 6.586], [0.634, 2.072, 6.765], [2.06, 8.692, 7.067], [5.582, 8.535, 11.528], [0.611, 2.998, 17.747], [3.226, 5.181, 9.411], [5.201, 0.024, 13.312], [0.806, 9.92, 13.32], [9.855, 5.646, 11.245], [10.15, 5.696, 7.197], [0.88, 5.922, 11.757], [1.544, 3.213, 7.503], [5.978, 0.838, 9.344], [6.539, 0.26, 5.58], [0.088, 8.867, 8.899], [5.784, 6.479, 8.562], [7.687, 3.846, 7.711], [4.573, 2.698, 7.823], [6.251, 7.081, 11.669], [4.387, 6.399, 9.475], [0.469, 8.68, 7.317], [9.09, 5.178, 6.072], [5.018, 6.214, 10.952], [5.279, 3.87, 8.737], [3.607, 10.247, 11.158], [10.352, 9.984, 6.542], [3.248, 2.538, 10.746], [9.494, 1.588, 14.596], [9.738, 0.863, 8.672], [1.594, 0.683, 13.991], [5.798, 6.813, 6.955], [8.684, 5.805, 10.163], [4.536, 1.378, 8.779], [9.944, 0.983, 7.071], [3.575, 8.362, 7.404], [0.904, 5.7, 13.373], [6.461, 5.6, 6.126], [2.373, 1.4, 12.732], [6.073, 9.755, 6.797], [1.582, 7.209, 11.222], [9.519, 5.755, 8.691], [6.605, 8.215, 6.645], [3.15, 3.108, 7.162], [6.627, 10.364, 8.212], [1.504, 2.949, 9.091], [10.481, 7.232, 6.8], [4.548, 1.298, 22.011], [10.051, 5.101, 16.224], [1.046, 8.019, 23.4], [1.044, 9.273, 21.817], [8.261, 7.44, 19.039], [6.295, 5.435, 22.3], [2.72, 4.969, 20.221], [1.048, 6.548, 22.013], [6.294, 4.06, 23.77], [8.042, 9.275, 21.817], [9.796, 5.436, 22.3], [4.548, 2.768, 23.402], [9.166, 8.586, 13.695], [0.83, 3.974, 19.719], [7.853, 9.211, 19.739], [9.802, 5.2, 20.087], [8.045, 6.551, 22.01], [9.811, 10.19, 20.062], [4.606, 0.166, 17.864], [1.049, 4.022, 21.82], [2.797, 10.475, 20.259], [6.377, 5.27, 20.131], [5.325, 6.948, 15.018], [9.799, 6.523, 18.114], [1.192, 9.311, 19.627], [2.798, 1.62, 23.828], [2.795, 4.061, 23.779], [3.986, 2.87, 14.755], [8.001, 3.74, 19.651], [9.791, 1.622, 23.828], [2.798, 6.872, 23.828], [6.164, 2.784, 19.484], [6.042, 5.295, 16.105], [4.295, 4.094, 16.383], [5.934, 8.156, 19.362], [6.295, 9.312, 23.776], [8.046, 1.303, 22.002], [4.546, 6.55, 22.009], [3.649, 3.28, 18.134], [9.793, 0.185, 22.301], [2.705, 9.151, 16.678], [6.294, 6.869, 23.827], [9.796, 6.871, 23.826], [4.552, 9.274, 21.815], [4.543, 4.023, 21.819], [2.795, 0.186, 22.3], [1.166, 10.204, 17.85], [8.15, 2.495, 17.906], [1.045, 1.298, 22.017], [4.492, 9.585, 19.544], [4.547, 8.019, 23.4], [3.064, 8.414, 18.62], [2.796, 9.312, 23.769], [8.046, 2.769, 23.396], [4.572, 4.187, 19.616], [6.303, 0.1, 20.099], [8.046, 4.027, 21.814], [6.3, 1.618, 23.825], [8.045, 8.02, 23.401], [9.794, 4.063, 23.772], [6.298, 0.183, 22.3], [5.8, 2.716, 16.629], [9.446, 7.73, 16.588], [6.416, 1.24, 17.959], [6.448, 6.56, 18.194], [1.655, 7.754, 15.987], [1.046, 2.771, 23.404], [0.527, 7.559, 19.243], [2.797, 5.433, 22.305], [9.791, 9.313, 23.773], [8.041, 5.138, 18.085], [8.016, 10.282, 18.081], [2.541, 4.113, 13.759], [3.893, 5.602, 14.735], [2.661, 6.457, 18.76], [6.324, 6.794, 13.255], [6.632, 0.398, 16.066], [4.589, 5.688, 18.194], [4.771, 0.866, 15.192], [7.742, 3.9, 16.223], [2.518, 8.565, 10.555], [9.796, 2.639, 19.936], [2.088, 4.221, 15.877], [4.301, 8.604, 15.561], [9.93, 1.126, 18.122], [1.148, 5.342, 18.125], [6.64, 7.687, 16.506], [8.069, 9.35, 15.907], [8.67, 2.922, 14.628], [0.063, 7.116, 14.827]]}, "structure_after_r2SCAN": {"cell_angstrom": [10.5, 10.5, 29.0], "elements": "O O O O O O O O O O Si O O Si O Si O Si Si Si O O Si O Si Si O O O O O O O O O Si Si Si Si O O O O Si Si Si Si O O O O O O Si O Si Si Si O Si Si O O O Si O O O O O O O O O Hf O O Hf O O O O Hf Hf O Hf Hf O O O O O O O Hf Hf Hf O O O Hf O O O O Hf O O O O O Hf Hf O O O O Hf O O O Hf Hf O O Hf Hf O O O Hf O Hf O O Hf Hf O Hf O Hf O O O Gd O Li O O O Gd Gd Li O O O Gd O O Gd O Gd", "tags": "111111010110011001101100110001111110100000001100101011010100010101000000212212122222111121121111122112211112221212222211212122112222211111212211111111111111111111", "positions_angstrom": [[0.366, 2.022, 14.126], [9.504, 9.879, 11.043], [8.744, 0.751, 13.13], [1.31, 0.439, 10.302], [1.626, 4.519, 11.308], [2.176, 0.229, 15.153], [4.453, 9.65, 6.934], [9.233, 0.774, 15.701], [8.537, 1.467, 6.485], [7.589, 6.977, 10.749], [2.572, 1.066, 11.151], [7.376, 3.233, 5.172], [0.946, 4.693, 7.174], [0.559, 4.411, 16.69], [6.026, 0.396, 10.854], [6.876, 3.673, 9.095], [5.668, 2.308, 6.697], [5.088, 10.018, 11.814], [2.453, 3.87, 10.087], [7.638, 4.477, 6.213], [7.636, 4.558, 10.181], [6.989, 2.114, 9.436], [7.037, 1.801, 5.957], [3.736, 7.984, 8.993], [9.481, 9.878, 12.687], [10.382, 10.287, 9.75], [4.227, 7.091, 6.586], [0.634, 2.072, 6.765], [2.06, 8.692, 7.067], [5.51, 8.541, 11.376], [0.288, 3.078, 17.563], [3.223, 5.168, 9.368], [5.162, -0.129, 13.332], [0.554, 9.988, 13.187], [9.813, 5.785, 11.228], [10.15, 5.696, 7.197], [0.873, 6.02, 11.641], [1.544, 3.213, 7.503], [5.978, 0.838, 9.344], [6.539, 0.26, 5.58], [0.088, 8.867, 8.899], [5.784, 6.479, 8.562], [7.687, 3.846, 7.711], [4.573, 2.698, 7.823], [6.189, 7.104, 11.632], [4.366, 6.398, 9.467], [0.469, 8.68, 7.317], [9.09, 5.178, 6.072], [4.984, 6.186, 10.941], [5.279, 3.87, 8.737], [3.58, 10.285, 11.132], [10.352, 9.984, 6.542], [3.204, 2.563, 10.771], [9.231, 1.712, 14.378], [9.738, 0.863, 8.672], [1.336, 0.725, 13.891], [5.798, 6.813, 6.955], [8.646, 5.843, 10.143], [4.536, 1.378, 8.779], [9.944, 0.983, 7.071], [3.575, 8.362, 7.404], [0.897, 5.873, 13.25], [6.461, 5.6, 6.126], [2.288, 1.378, 12.72], [6.073, 9.755, 6.797], [1.634, 7.212, 10.989], [9.519, 5.755, 8.691], [6.605, 8.215, 6.645], [3.15, 3.108, 7.162], [6.627, 10.364, 8.212], [1.504, 2.949, 9.091], [10.481, 7.232, 6.8], [4.217, 1.359, 21.81], [9.751, 5.15, 16.035], [0.715, 8.08, 23.2], [0.712, 9.334, 21.617], [7.928, 7.471, 18.912], [5.964, 5.496, 22.1], [2.398, 5.05, 20.045], [0.717, 6.609, 21.812], [5.963, 4.121, 23.57], [7.711, 9.336, 21.617], [9.464, 5.497, 22.1], [4.216, 2.828, 23.202], [8.882, 8.648, 13.539], [0.52, 4.047, 19.544], [7.518, 9.255, 19.554], [9.478, 5.262, 19.907], [7.714, 6.612, 21.81], [9.486, 10.24, 19.886], [4.326, 0.214, 17.679], [0.718, 4.083, 21.62], [2.474, 10.541, 20.061], [6.052, 5.35, 19.942], [5.05, 6.995, 14.905], [9.47, 6.591, 17.983], [0.866, 9.361, 19.468], [2.466, 1.681, 23.628], [2.464, 4.122, 23.578], [3.726, 2.871, 14.708], [7.703, 3.814, 19.488], [9.46, 1.682, 23.627], [2.466, 6.932, 23.628], [5.856, 2.865, 19.359], [5.746, 5.377, 16.02], [3.992, 4.158, 16.297], [5.612, 8.231, 19.154], [5.964, 9.372, 23.575], [7.715, 1.364, 21.802], [4.215, 6.611, 21.808], [3.289, 3.346, 18.026], [9.462, 0.246, 22.101], [2.328, 9.119, 16.535], [5.963, 6.93, 23.627], [9.464, 6.932, 23.626], [4.221, 9.335, 21.615], [4.212, 4.084, 21.619], [2.464, 0.246, 22.1], [0.832, 10.194, 17.668], [7.823, 2.544, 17.791], [0.714, 1.359, 21.817], [4.166, 9.64, 19.357], [4.216, 8.08, 23.2], [2.739, 8.459, 18.468], [2.465, 9.373, 23.569], [7.714, 2.83, 23.196], [4.252, 4.254, 19.465], [5.976, 0.162, 19.906], [7.715, 4.088, 21.614], [5.969, 1.679, 23.625], [7.714, 8.081, 23.201], [9.463, 4.124, 23.571], [5.967, 0.244, 22.099], [5.468, 2.808, 16.594], [9.101, 7.8, 16.471], [6.115, 1.31, 17.878], [6.143, 6.602, 18.04], [1.282, 7.723, 15.86], [0.714, 2.832, 23.204], [0.2, 7.618, 19.094], [2.465, 5.494, 22.105], [9.46, 9.373, 23.572], [7.744, 5.188, 17.913], [7.701, 10.32, 17.911], [2.324, 4.098, 13.635], [3.7, 5.594, 14.552], [2.34, 6.508, 18.614], [6.214, 6.874, 13.226], [6.401, 0.592, 15.952], [4.269, 5.731, 18.023], [4.46, 0.852, 15.15], [7.415, 3.9, 16.057], [2.56, 8.641, 10.514], [9.493, 2.726, 19.77], [1.828, 4.321, 15.755], [3.937, 8.582, 15.442], [9.632, 1.178, 17.958], [0.813, 5.422, 17.966], [6.317, 7.771, 16.368], [7.75, 9.443, 15.7], [8.425, 3.061, 14.366], [-0.318, 7.075, 14.678]]}, "run_times": ["melt and quench of 2 cells with the learned potential PET-MAD, 64 runs (162 atoms): 2,185 to 7,418 s each on 4 vCPUs (AMD EPYC, Intel Xeon).", "r²SCAN relaxation in VASP, 126 runs (162 atoms): 1,263 to 5,955 s each on 16 vCPUs (AMD EPYC, Intel Xeon).", "HSE06 single point in VASP, 4 runs (162 atoms): 1,555 to 2,656 s each on 16 vCPUs (AMD EPYC)."]}